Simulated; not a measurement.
{"formula": "Zr5Ga", "space_group": "P4/mmm", "property": "orbital make-up of the electronic states", "method": {"name": "r²SCAN, with Löwdin's projections of the states", "program": "our DFT code", "known_error": "In our tests on 61 crystals, our DFT code and VASP agreed within 0.05 eV on a centre and 1 point on a share nine times in ten, but another choice of orbitals often changes a share by 10 to 60% of itself, and typically moves a centre by 0.1 eV, or by 0.3 for an early metal's d and 0.7 for a metal's p."}, "notes": ["Our DFT code projects the states on free atoms' orbitals, made orthogonal by Löwdin's method, and our own script averages over energy, so counts and shares are approximate.", "A shell's centre is the mean energy of the middle 80% of its filled states, over all its element's atoms, and its marks are the means around their 10% and 90% points. Its count includes its share of the bonds, so a formally empty shell has one too.", "Energies are from the Fermi level, and states are counted down to −17 eV. A shell may have gaps between its marks, so its centre is a mean and needn't be a level. Weight in a distant band can pull a mark far out, and the centre too.", "Densities of states are of both spins, and are converged to about 5%, except beside narrow peaks and in dips. Those at the Fermi level are averaged over about 0.1 eV, so beside a steep edge they take in its tail.", "The rest of the states lies in shells that aren't named, such as most elements' outer s, or in no orbital, as between the atoms. Most metals' empty p shells aren't projected on, so their neighbours' counts and shares take in part of that weight."], "caution": "The crystal's structure or ground state is in some doubt; see the notes after the results.", "structure": {"cell": {"a": 3.196, "c": 12.864}, "sites": [["Zr", "1a", 0, 0, 0], ["Zr", "2g", 0, 0, 0.3542], ["Zr", "2h", 0.5, 0.5, 0.1763], ["Ga", "1d", 0.5, 0.5, 0.5]], "relaxed_in": "r²SCAN", "starting_structure": "a calculated one from the Alexandria database"}, "values": {"filled_shells": {"Zr 4d": {"electrons_per_atom": 3.1, "centre_eV": -1.47, "lower_mark_eV": -3.0, "upper_mark_eV": -0.3}, "Ga 4s": {"electrons_per_atom": 1.2, "centre_eV": -6.77, "lower_mark_eV": -8.5, "upper_mark_eV": -3.5}, "Ga 4p": {"electrons_per_atom": 2.3, "centre_eV": -2.65, "lower_mark_eV": -5.9, "upper_mark_eV": -0.7}}, "states_at_the_fermi_level_per_eV_per_atom": 1.13, "mean_states_per_eV_per_atom_in_ranges_from_the_fermi_level": {"−1.5 to 0 eV": 1.04, "−0.3 to 0 eV": 1.13, "0 to 0.3 eV": 1.1, "0 to 1.5 eV": 1.18}, "shares_at_the_fermi_level_percent": {"Zr 4d": 82, "Ga 4p": 4, "the rest": 13}, "states_at_the_fermi_level_per_eV_per_atom_of_its_element": {"Zr 4d": 1.11, "Ga 4s": 0.029, "Ga 4p": 0.3}}, "ground_state": {"method": "r²SCAN", "program": "our DFT code", "energy_above_hull_meV_per_atom": 115, "magnetic_order": "none"}, "notes_on_the_results": {"notes": ["Within 1.5 eV of the Fermi level the density of states, per eV and atom and averaged over about 0.1 eV, is highest (1.43) at +1.25 eV. Within 1.5 eV of the Fermi level it is lowest (0.83) at −0.55 eV.", "The remaining notes are on the crystal's structure and ground state.", "Another structure of this formula, one from Alexandria in space group Cmmm, lies 45 meV per atom below the crystal."]}, "run_times": {"this_property": ["Our DFT code, r²SCAN single point with density of states (6 atoms, 363 k-points, 2,205-point k-mesh for the density of states): 49 s on 4 vCPUs (Intel Xeon)."]}}